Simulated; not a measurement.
{"formula": "La2Cu4Ga3Si", "space_group": "P-4m2", "property": "optical response and colour of a metal", "method": {"name": "r²SCAN", "program": "dft", "known_error": "In our tests on 21 metals, its reflectance near 633 nm missed the measured one by 4 percentage points in the median, but by 19 to 28 in copper, TiN and AuAl₂, and in an earlier test by 38 in VN."}, "notes": ["The spectrum is that of independent particles, without local fields or spin–orbit coupling. The free electrons' damping isn't calculated, but taken as 0.1 eV. The transitions between bands are smeared by 0.1 eV, and their lifetimes, which would smooth peaks and dips, are left out.", "A reflectance is a flat surface's at normal incidence, and the colour is that of its mirror reflection in daylight. They and ε are means over polarisations. The film is free-standing and has that mean ε, and the sunlight is AM1.5G. The sphere is far smaller than the wavelength, and a value for a range is a mean over photon energy.", "r²SCAN puts the filled d bands of Cu too high, so any transitions from them begin too low, in a true metal by some tenths of an eV. r²SCAN misplaces the f levels of La, so the transitions from or to them are unreliable.", "The lowest plasmon is taken as the first energy at which ε₁ rises through zero with an ε₂ under 2, or under 5 if that zero is sharp. The strongest peak of energy loss can lie far higher. Over 8 eV ε₁ often grazes zero, so the plasmon can be many eV wide, and another zero could have counted. Its energy hasn't been tested against measurement."], "structure": {"cell": {"a": 4.249, "c": 9.973}, "sites": [["La", "2g", 0, 0.5, 0.2504], ["Cu", "1a", 0, 0, 0], ["Cu", "1b", 0.5, 0.5, 0], ["Cu", "2g", 0, 0.5, 0.6232], ["Ga", "1c", 0.5, 0.5, 0.5], ["Ga", "2g", 0, 0.5, 0.8739], ["Si", "1d", 0, 0, 0.5]], "relaxed_in": "r²SCAN", "starting_structure": "a calculated one from the Alexandria database"}, "values": {"unscreened_plasma_energy_of_free_electrons_eV": 4.44, "least_unscreened_plasma_energy_over_polarisations_eV": 3.3, "polarisation_of_plasmon_and_onset": "across c", "lowest_plasmon_eV": 13.53, "interband_onset_eV": null, "reflectance_percent": {"450 nm": 50, "550 nm": 53, "633 nm": 56, "650 nm": 58}, "permittivity_at_633_nm": {"ε1": -5.1, "ε2": 16}, "interband_ε2": {"0.5 eV": 76, "0.75 eV": 41, "1 eV": 27, "1.25 eV": 16, "1.5 eV": 19, "2 eV": 15, "3 eV": 9.3, "5 eV": 8.0}, "plasmonic_quality_−ε1/ε2_at_633_nm": 0.32, "colour_CIELAB": {"L*": 78, "a*": 0, "b*": 2, "C*": 2}, "sunlight_absorbed_by_an_opaque_piece_percent": 39, "daylight_through_a_10_nm_film_percent": 29, "width_of_hyperbolic_range_eV": 0.0, "absorption_of_a_small_sphere_in_water_um2_per_um3": {"400 to 700 nm": 21, "700 to 1350 nm": 6.2}, "mean_interband_ε2_from_800_to_2500_nm": 32}, "ground_state": {"method": "r²SCAN", "program": "dft", "energy_above_hull_meV_per_atom": 50, "magnetic_order": "none"}, "notes_on_the_results": {"notes": ["The free electrons' plasma energy is 4.44 eV (4.9 across c and 3.3 along c). The plasmon is given for light polarised across c, where the crystal conducts best. That polarisation's ε₁ first rises through zero at 1.45 eV, but with an ε₂ of 21 that is too damped to count as a plasmon. The lowest zero that is sharp, or has little loss, is the plasmon at 13.53 eV.", "Up to 8 eV, the mean ε₂ of the transitions between bands has a local peak of 11 at 4.1 eV. For light polarised across c, the ε₂ of the transitions between bands is already over 1 at 0.3 eV, the lowest energy that is looked at, so no onset is given. A clear window, in which it stays under 1 just above the plasmon, is looked for only where the plasmon lies under 5 eV.", "At 633 nm, by axis, ε is −6.5 + 19i across c and −2.3 + 9.5i along c. Depending on the polarisation, it reflects 60% across c and 47% along c, a contrast of 13 points.", "Between 0.5 and 5 eV, a small sphere of it in water absorbs with its most prominent peak at 3.16 eV, where its cross-section for each volume is 41 μm² per μm³ and ε is −2.5 + 7.1i for the polarisation that absorbs most. By 5 eV that cross-section has risen further, to 63. The sphere's plasmon needs ε₁ near −3.5 and a small ε₂.", "From 2.15 eV to 2.95 eV, ε₁ is negative for one polarisation and positive for another, and that is the widest of several such stretches. But to count as hyperbolic it has to be larger in size than ε₂ in both, and no such range is 0.05 eV wide. Within that stretch it comes nearest at 2.56 eV, where ε is −5.9 + 13i across c and 2.4 + 11i along c."]}, "run_times": {"this_property": ["r²SCAN single point with independent-particle optics (10 atoms, 294 k-points, 147-point k-mesh for the optics, 150 bands, k·p interpolation between the k-points): 55 s on 4 vCPUs (AMD EPYC)."]}}